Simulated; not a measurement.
{"formula": "Y3AuS6", "space_group": "P-1", "property": "Mössbauer parameters", "of": {"nucleus": "197Au"}, "method": {"name": "r²SCAN", "program": "dft", "known_error": "Those of linear gold(I) were 11 to 38% too small, and those of square-planar gold(III) up to 1.9 mm/s off, most of all where the measured one is near zero."}, "notes": ["Spin–orbit coupling is left out, which can move the gradients at and beside Au. In our tests it moved some heavy elements' by next to nothing, and Bi's in Bi₂Se₃ by over half."], "values": {"sites": {"Au": {"isomer_shift_mm_per_s": null, "quadrupole_splitting_mm_per_s": 1.91, "Vzz_1e21_V_per_m2": 17.9, "asymmetry": 0.18, "Vzz_axis": "at 90° to its shortest bond (to S)"}}}, "structure": {"cell": {"a": 4.182, "b": 6.691, "c": 8.486, "alpha": 88.7, "beta": 77.9, "gamma": 84.34}, "sites": [["Y", "1a", 0, 0, 0], ["Y", "2i", 0.3682, 0.5468, 0.2701], ["Au", "1b", 0, 0, 0.5], ["S", "2i", 0.1565, 0.6773, 0.5981], ["S", "2i", 0.172, 0.1694, 0.7052], ["S", "2i", 0.4436, 0.2635, 0.0324]], "relaxed_in": "r²SCAN", "starting_structure": "a calculated one from the Open Quantum Materials Database"}, "ground_state": {"method": "r²SCAN", "program": "dft", "energy_above_hull_meV_per_atom": 66, "magnetic_order": "none"}, "notes_on_the_results": {"notes": ["The parameters are for atoms at rest. Velocities are for the γ ray of 77.3 keV. The splitting has the sign of eQVzz, for the ground level's tabulated quadrupole moment Q of +547 mb (Stone, IAEA, INDC(NDS)-0833, 2021).", "At Au the isomer shift comes out as +1.43 mm/s.", "By Löwdin's projections in the DFT code, Au's d orbitals hold 9.37 electrons, and dxy + dx²−y² − (dxz + dyz)/2 − dz² is −0.46, with z along the axis of Vzz. These counts move charge from anions to cations, so they compare only between sites with like neighbours, and to about 0.03 electron. A positive imbalance makes Vzz more positive, but uneven p orbitals, which aren't counted, often outweigh it.", "The isomer shift is against a source in Pt, from the density at the nucleus by a straight line that is fitted to the measured shifts of 12 sites. It misses those by nearly a fifth of their range, so the shift isn't given as a value.", "The remaining notes are on the crystal's structure and ground state.", "At its size, the gap in r²SCAN is typically 20 to 40% too narrow, by our tests, and can be under half the real one."]}, "run_times": {"this_property": ["r²SCAN single point with electric field gradients (10 atoms, 192 k-points): 45 s on 4 vCPUs (Intel Xeon).", "r²SCAN single point (10 atoms, 192 k-points): 7 s on 16 vCPUs (AMD EPYC).", "Together these used 4.9 vCPU-minutes."]}}